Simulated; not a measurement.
{"formula": "Hf3Rh4Al", "space_group": "P4/mmm", "property": "electric field gradients and quadrupole couplings", "method": {"name": "r²SCAN", "program": "dft", "known_error": "In our tests on 74 crystals, 83 quadrupole couplings of various elements lay typically 10% from the measured ones, and within 25% four times in five, though small ones can be far off."}, "notes": ["The gradients are for atoms at rest. Vzz is the tensor's principal value of largest size. A coupling is the size of eQVzz/h, for the isotope's tabulated quadrupole moment Q (Stone, IAEA, INDC(NDS)-0833, 2021). A site's number counts its element's sites in the structure's order.", "Spin–orbit coupling is left out, which can move the gradients at and beside Hf. In our tests it moved some heavy elements' by next to nothing, and Bi's in Bi₂Se₃ by over half."], "caution": "Some of these results are doubtful; see the notes after them.", "values": {"sites": {"Hf1": {"Vzz_1e21_V_per_m2": 5.28, "asymmetry": 0.0, "isotope": "177Hf", "quadrupole_coupling_size_MHz": 430, "highest_NQR_line_MHz": 92.2}, "Hf2": {"Vzz_1e21_V_per_m2": -1.91, "asymmetry": 0.0, "isotope": "177Hf", "quadrupole_coupling_size_MHz": 155, "highest_NQR_line_MHz": 33.3}, "Hf3": {"Vzz_1e21_V_per_m2": 7.62, "asymmetry": 0.0, "isotope": "177Hf", "quadrupole_coupling_size_MHz": 621, "highest_NQR_line_MHz": 133}, "Rh": {"Vzz_1e21_V_per_m2": 3.49, "asymmetry": 0.3}, "Al": {"Vzz_1e21_V_per_m2": 0.09, "asymmetry": 0.0, "Vzz_axis": "along c (towards a neighbouring Hf)", "isotope": "27Al", "quadrupole_coupling_size_MHz": 0.311, "highest_NQR_line_MHz": 0.093}}}, "structure": {"cell": {"a": 4.605, "c": 6.17}, "sites": [["Hf", "1a", 0, 0, 0], ["Hf", "1b", 0, 0, 0.5], ["Hf", "1c", 0.5, 0.5, 0], ["Rh", "4i", 0, 0.5, 0.2519], ["Al", "1d", 0.5, 0.5, 0.5]], "relaxed_in": "r²SCAN", "starting_structure": "a calculated one from the Alexandria database"}, "ground_state": {"method": "r²SCAN", "program": "dft", "energy_above_hull_meV_per_atom": 72, "magnetic_order": "none"}, "notes_on_the_results": {"notes": ["By Löwdin's projections, Al's p orbital along the axis of Vzz holds 0.81 electrons, and the two across it 0.83 each on average. These counts move charge from anions to cations, so they compare only between sites with like neighbours, and to about 0.03 electron. In our tests an imbalance of under 0.2 electron followed the gradient poorly.", "At Hf1, Hf2, Hf3 and Rh, a coarser mesh of k-points may change the gradient by up to a quarter, or by 0.04 × 10²¹ V/m² where it is small.", "The remaining notes are on the crystal's structure and ground state.", "Started from a learned potential's guess instead, DFT relaxes the crystal into another form, with space group P4/mmm and 16.20 Å³ per atom, which is 17 meV per atom lower, and which the energy above the hull doesn't count."]}, "run_times": {"this_property": ["r²SCAN single point with electric field gradients (8 atoms, 2,916 k-points): 19 s on 16 vCPUs (AMD EPYC).", "r²SCAN single point with electric field gradients (8 atoms, 1,372 k-points): 30 s on 4 vCPUs (AMD EPYC).", "r²SCAN single point (8 atoms, 640 k-points): 22 s on 4 vCPUs (AMD EPYC).", "Together these used 8.5 vCPU-minutes."]}}